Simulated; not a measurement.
{"formula": "LaMnC", "space_group": "P4/nmm", "property": "magnetic ground state among collinear orders", "method": {"name": "r²SCAN+rVV10", "program": "dft", "known_error": "On metals of V to Ni other than oxides and halides in our tests, it told rightly whether a magnet has a net moment or is an antiferromagnet in 82 of 96, made strong magnets' net moments 14% too large on average, and gave moments to 13 of 22 that have no magnetic order. Its competing phases and elements may have used any of our builds. Put on one zero, their energies agreed within 0.13 meV per atom in nine of ten, but about one magnetic run in fifty ended in another state."}, "notes": ["The moments are spins alone, and a site's is that within a sphere whose radius is about 0.4 of its atom's shortest bond.", "Moments that are too large can reverse the polarisation's sign, as they do in iron.", "In our tests, without rVV10, r²SCAN made most magnetic metals' net moments too large, a few by over half. A weak moment can be several times too large, and even a large one may not be real."], "caution": "Some of these results are doubtful; see the notes after them.", "structure": {"origin_choice": 2, "cell": {"a": 3.416, "c": 8.945}, "sites": [["La", "2c", 0.25, 0.25, 0.2899], ["Mn", "2a", 0.75, 0.25, 0], ["C", "2c", 0.25, 0.25, 0.8754]], "relaxed_in": "r²SCAN+rVV10", "starting_structure": "a calculated one from the Alexandria database"}, "values": {"magnetic_order": "ferromagnetic", "kind_of_order_is_decided_in_this_method": false, "net_moment_μB_per_formula_unit": 1.73, "magnetisation_T": 0.39, "site_moments_μB": {"La": -0.05, "Mn": 1.78, "C": -0.15}, "spin_polarisation_at_fermi_level_percent": -28, "list_of_orders": [{"order": "parallel spins", "energy_meV_per_magnetic_atom": 0}, {"order": "spins opposed in none of the Mn–Mn pairs at 2.42 Å and all at 8.95 Å", "energy_meV_per_magnetic_atom": 1.2}, {"order": "spins opposed in all of the Mn–Mn pairs at 2.42 Å and none at 8.95 Å (2.2 μB on Mn)", "energy_meV_per_magnetic_atom": 76}, {"order": "spins opposed in all of the Mn–Mn pairs at 2.42 Å and all at 8.95 Å", "energy_meV_per_magnetic_atom": 96}]}, "ground_state": {"method": "r²SCAN+rVV10", "program": "dft", "energy_above_hull_meV_per_atom": 50}, "notes_on_the_results": {"notes": ["By their coarse meshes of k-points, the list's energies can be several meV off.", "The polarisation is averaged over about 0.1 eV, and is negative since it favours the minority spin.", "The magnetic order is undecided, since the lowest states are too close to rank with confidence. One of them has opposed spins and no net moment, and the values are for another.", "This is the lowest state found from 16 collinear starts. The list's distances and energies, per Mn, are from rougher runs with fewer k-points, on the structure relaxed from parallel spins. With the two compared states relaxed and with the full k-points, the best other state lies 2.5 meV per Mn higher. The list leaves out further states, from +106 up."]}}